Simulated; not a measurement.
{"material": "NiAs on 4H-SiC(000-1)", "family": "contacts to silicon carbide", "design": {"semiconductor": "4H-SiC", "face": "(000-1)", "contact": "NiAs"}, "name": "NiAs on 4H-SiC(000-1)", "semiconductor": "4H-SiC", "semiconductor_face": "(000-1)", "contact": "NiAs", "contact_structure": "NiAs type", "contact_space_group": "P6_3/mmc", "spin": "none, so any magnetic order is left out", "terminating_element": null, "segregated_element": null, "method": "Periodic cells of alternating semiconductor and contact, each with two interfaces and its own orientation of the contact, which takes the strain. The learned potential PET-MAD chose each cell's endings and arrangement. Our DFT code then relaxed all but the semiconductor's middle in r²SCAN (PAW, 480 eV). A barrier joins r²SCAN's Fermi level to the bulk's HSE06 band edges through the electrostatic potential in that middle, with spin–orbit coupling in the valence edge. It is the named face's, and the interface energy is the mean of that face's and the opposite one's. The interface energy is against the bulk semiconductor and the strained contact, whose strain energy is the learned potential's, at the chemical potentials given, which are in the middle of any range that is left free, and against the pure element for any added atoms. That with no reservoir has each cell at the potentials that favour it least, of those that the two crystals allow. A relaxation has settled once its forces are under 0.12 eV/Å and the next step promises under 0.03 eV, or once they are under 0.35 eV/Å and two steps have gained under 0.03 eV.", "check_against_measurements": {"summary": "This method failed its comparison with measurements on such contacts. Against 8 published barriers of cleanly laid or reacted contacts on bare 6H-SiC, it was 0.39 eV off (root mean square), and 0.18 eV too high on average. Seven more, on oxygen-covered 3C-SiC, were 0.71 eV too low. Over all 15, the difference between two contacts was 0.51 eV off, which is worse than the 0.41 eV of predicting none, and had the right sign in only 12 of 23 pairs that differ by 0.2 eV or more. Most compounds, and interface energies, are unchecked. The calculated gaps are 0.11 to 0.14 eV under the measured ones in Hara's thesis (Kyoto University). So these values are this method's, and aren't known to be a real contact's.", "properties": {}}, "notes": ["with one cell, the barrier is that of the arrangement found, and another search could give a different one", "on this polar face the barrier is rough, as the potential's slope in the semiconductor's middle is followed in a straight line to the face", "arsenic's chemical potential is against its layers as r²SCAN relaxed them, which lie much further apart than in grey arsenic", "every interface is clean and at 0 K; the search lets the outer 3 to 4 Å of each crystal mix, which for a reactive metal can take up most or all of the contact, as that may be only 11 Å thick", "the search is short and can miss the lowest arrangement, and the barriers have no image lowering or band bending", "the k-mesh is shifted to leave out the zone's centre, so states at a band's very edge aren't sampled; a negative barrier means that the Fermi level lies in the band, and its size is rough", "VASP supplied the band edges' small steps from the k-mesh to the true extrema, and the spin–orbit shift", "the search could add or remove outer atoms, so the element that meets the contact needn't be the one that usually ends this face"], "electron_barrier_eV": 1.44, "hole_barrier_eV": 1.69, "hse06_band_gap_eV": 3.14, "interface_energy_J_per_m2": 1.28, "interface_energy_with_no_reservoir_J_per_m2": 1.7, "values_are": "means over the cells", "cells_without_a_result": 0, "barrier_standard_error_eV": 0.27, "barrier_standard_error_is": "from the 0.27 eV by which such a contact's cells usually scatter", "chemical_potentials_against_the_elements_eV": {"Si": -0.36, "C": -0.36, "Ni": -0.29, "As": -0.29}, "cells": [{"contact_face": "(0001)", "contact_strains_percent": [-1.4, -1.4], "area_angstrom2": 32.8, "formula": "C32As18Ni19Si36", "electron_barrier_eV": 1.44, "hole_barrier_eV": 1.69, "interface_energy_J_per_m2": 1.28, "rough_electron_barrier_at_the_opposite_face_eV": 1.26, "k_mesh": [6, 6, 1], "largest_force_eV_per_angstrom": 0.11, "relaxation_settled": true, "thickest_mixed_layer_angstrom": 0.0, "contact_atoms": 37, "contact_atoms_over_3.6_angstrom_from_the_semiconductors": 26, "structure_from_the_learned_potential": {"lattice_angstrom": [[6.152, 0.0, 0.0], [3.076, 5.327, 0.0], [1.356, -2.676, 37.889]], "species": ["As", "As", "As", "Ni", "Ni", "As", "As", "As", "Ni", "Si", "Si", "Si", "Si", "C", "C", "C", "C", "Si", "Si", "Si", "Si", "C", "C", "C", "C", "Si", "Si", "Si", "Si", "C", "C", "C", "C", "Si", "Si", "Si", "Si", "C", "C", "C", "C", "Si", "Si", "Si", "Si", "C", "C", "C", "C", "Si", "Si", "Si", "Si", "C", "C", "C", "C", "Si", "Si", "Si", "Si", "C", "C", "C", "C", "Si", "Si", "Si", "Si", "C", "C", "C", "C", "Si", "Si", "Si", "Si", "Ni", "Ni", "Ni", "Ni", "As", "As", "As", "Ni", "Ni", "Ni", "As", "As", "As", "Ni", "Ni", "Ni", "As", "As", "As", "Ni", "Ni", "Ni", "As", "As", "As", "Ni", "Ni", "Ni"], "cartesian_positions_angstrom": [[3.61, 2.678, -15.298], [0.531, 0.899, -15.247], [6.677, 4.446, -15.25], [4.618, 0.902, -14.01], [4.62, 4.446, -13.976], [5.391, 2.648, -12.677], [2.713, 0.699, -12.68], [8.817, 4.665, -12.684], [1.533, 2.667, -12.628], [1.539, 2.666, -10.428], [4.652, 2.67, -10.388], [3.061, 5.296, -10.392], [3.057, 0.034, -10.39], [4.616, 0.89, -9.782], [6.168, 3.584, -9.769], [3.094, 3.525, -9.77], [1.506, 0.889, -9.77], [6.158, 3.566, -7.868], [3.082, 3.544, -7.868], [1.525, 0.89, -7.868], [4.614, 0.891, -7.869], [3.071, 1.77, -7.258], [7.699, 4.443, -7.257], [6.146, 1.787, -7.257], [4.614, 4.442, -7.255], [3.075, 1.775, -5.352], [4.614, 4.442, -5.352], [6.15, 1.78, -5.352], [7.693, 4.442, -5.352], [4.614, 0.889, -4.726], [6.153, 3.555, -4.726], [1.536, 0.889, -4.726], [3.077, 3.551, -4.726], [4.614, 0.888, -2.832], [6.152, 3.552, -2.832], [1.538, 0.888, -2.832], [3.076, 3.552, -2.832], [0.0, 0.0, -2.209], [7.69, 2.664, -2.209], [6.152, 5.327, -2.209], [4.614, 2.664, -2.209], [0.0, 0.0, -0.315], [7.69, 2.664, -0.315], [6.152, 5.327, -0.315], [4.614, 2.664, -0.315], [4.614, 0.888, 0.315], [6.152, 3.552, 0.315], [1.538, 0.888, 0.315], [3.076, 3.552, 0.315], [4.614, 0.888, 2.203], [6.152, 3.552, 2.203], [1.538, 0.888, 2.203], [3.076, 3.552, 2.203], [3.076, 1.776, 2.826], [4.614, 4.44, 2.826], [6.152, 1.776, 2.826], [7.69, 4.44, 2.826], [3.077, 1.778, 4.721], [4.615, 4.431, 4.721], [6.147, 1.776, 4.705], [7.693, 4.444, 4.729], [4.618, 0.901, 5.369], [6.16, 3.538, 5.353], [1.526, 0.888, 5.322], [3.075, 3.549, 5.38], [1.514, 0.88, 7.186], [6.173, 3.532, 7.24], [4.612, 0.913, 7.271], [3.073, 3.546, 7.278], [3.066, -0.002, 7.747], [6.128, 0.003, 7.884], [1.551, 2.621, 7.909], [4.63, 2.699, 7.928], [5.772, 5.317, 9.539], [0.305, 0.003, 9.758], [4.724, 2.986, 9.839], [1.648, 2.342, 9.832], [3.581, 1.305, 10.991], [6.666, 4.024, 11.005], [6.045, 1.718, 11.219], [2.969, 3.616, 11.225], [4.977, 0.007, 12.377], [1.891, 1.798, 12.651], [4.966, 3.536, 12.65], [3.006, 0.002, 13.734], [2.851, 3.633, 13.834], [5.93, 1.704, 13.836], [0.884, 0.002, 15.087], [3.923, 1.773, 15.084], [7.0, 3.558, 15.087], [2.87, 0.003, 16.348], [6.012, 1.817, 16.351], [2.936, 3.514, 16.35], [4.965, 3.554, 17.658], [4.96, 0.002, 17.522], [1.89, 1.775, 17.659], [2.945, -0.0, 18.896], [5.972, 1.742, 18.866], [2.895, 3.588, 18.865], [0.878, -0.001, 20.16], [3.932, 1.765, 20.154], [7.007, 3.56, 20.154], [2.899, -0.002, 21.511], [5.998, 1.791, 21.371], [2.923, 3.534, 21.362]]}, "structure_relaxed_in_r2scan": {"lattice_angstrom": [[6.152, 0.0, 0.0], [3.076, 5.327, 0.0], [1.369, -2.678, 37.935]], "species": ["As", "As", "As", "Ni", "Ni", "As", "As", "As", "Ni", "Si", "Si", "Si", "Si", "C", "C", "C", "C", "Si", "Si", "Si", "Si", "C", "C", "C", "C", "Si", "Si", "Si", "Si", "C", "C", "C", "C", "Si", "Si", "Si", "Si", "C", "C", "C", "C", "Si", "Si", "Si", "Si", "C", "C", "C", "C", "Si", "Si", "Si", "Si", "C", "C", "C", "C", "Si", "Si", "Si", "Si", "C", "C", "C", "C", "Si", "Si", "Si", "Si", "C", "C", "C", "C", "Si", "Si", "Si", "Si", "Ni", "Ni", "Ni", "Ni", "As", "As", "As", "Ni", "Ni", "Ni", "As", "As", "As", "Ni", "Ni", "Ni", "As", "As", "As", "Ni", "Ni", "Ni", "As", "As", "As", "Ni", "Ni", "Ni"], "cartesian_positions_angstrom": [[3.594, 2.671, -15.308], [0.534, 0.913, -15.249], [6.685, 4.429, -15.242], [4.627, 0.892, -13.985], [4.623, 4.435, -13.97], [5.403, 2.642, -12.667], [2.707, 0.709, -12.68], [8.82, 4.648, -12.676], [1.532, 2.668, -12.63], [1.537, 2.667, -10.442], [4.65, 2.669, -10.388], [3.061, 5.297, -10.392], [3.057, 0.033, -10.394], [4.615, 0.89, -9.775], [6.168, 3.582, -9.761], [3.09, 3.526, -9.76], [1.508, 0.891, -9.763], [6.158, 3.566, -7.874], [3.084, 3.542, -7.874], [1.525, 0.889, -7.875], [4.614, 0.889, -7.876], [3.072, 1.769, -7.249], [7.7, 4.442, -7.248], [6.147, 1.786, -7.249], [4.614, 4.442, -7.243], [3.075, 1.774, -5.355], [4.614, 4.441, -5.353], [6.15, 1.78, -5.354], [7.693, 4.441, -5.354], [4.614, 0.889, -4.721], [6.153, 3.554, -4.721], [1.536, 0.889, -4.72], [3.077, 3.55, -4.72], [4.614, 0.888, -2.832], [6.152, 3.552, -2.832], [1.538, 0.888, -2.832], [3.076, 3.552, -2.832], [0.0, 0.0, -2.209], [7.69, 2.664, -2.209], [6.152, 5.327, -2.209], [4.614, 2.664, -2.209], [0.0, 0.0, -0.315], [7.69, 2.664, -0.315], [6.152, 5.327, -0.315], [4.614, 2.664, -0.315], [4.614, 0.888, 0.315], [6.152, 3.552, 0.315], [1.538, 0.888, 0.315], [3.076, 3.552, 0.315], [4.614, 0.888, 2.203], [6.152, 3.552, 2.203], [1.538, 0.888, 2.203], [3.076, 3.552, 2.203], [3.076, 1.776, 2.826], [4.614, 4.44, 2.826], [6.152, 1.776, 2.826], [7.69, 4.44, 2.826], [3.072, 1.778, 4.724], [4.611, 4.432, 4.725], [6.14, 1.777, 4.706], [7.689, 4.446, 4.734], [4.612, 0.903, 5.364], [6.156, 3.538, 5.347], [1.518, 0.89, 5.314], [3.072, 3.548, 5.373], [1.502, 0.884, 7.181], [6.166, 3.537, 7.239], [4.599, 0.915, 7.276], [3.066, 3.548, 7.28], [3.049, 0.003, 7.728], [6.113, 0.005, 7.873], [1.543, 2.624, 7.903], [4.626, 2.702, 7.922], [5.762, 5.326, 9.523], [0.305, 0.008, 9.744], [4.76, 2.987, 9.836], [1.668, 2.336, 9.823], [3.608, 1.316, 10.944], [6.685, 4.009, 10.94], [6.076, 1.693, 11.227], [2.999, 3.628, 11.211], [4.94, -0.006, 12.381], [1.93, 1.749, 12.646], [5.003, 3.581, 12.647], [2.988, 0.001, 13.844], [2.866, 3.632, 13.813], [5.947, 1.709, 13.814], [0.882, 0.0, 15.085], [3.943, 1.785, 15.097], [7.017, 3.544, 15.1], [2.862, -0.007, 16.395], [6.034, 1.8, 16.357], [2.947, 3.508, 16.353], [4.969, 3.537, 17.673], [4.977, -0.009, 17.535], [1.895, 1.775, 17.691], [2.966, 0.003, 18.912], [5.96, 1.735, 18.89], [2.905, 3.587, 18.888], [0.871, 0.006, 20.186], [3.941, 1.777, 20.191], [7.016, 3.559, 20.17], [2.904, -0.002, 21.517], [6.01, 1.806, 21.428], [2.92, 3.533, 21.421]]}}], "notes_on_the_results": {"notes": ["the search could add or remove atoms at the chemical potentials given, as if from a reservoir, and the interface energy includes what that gained; had the two crystals been their only source, with pure elements left over, the same cells would give 1.70 J/m², or less if those elements reacted in turn"]}, "run_times": ["structure search with the learned potential PET-MAD (105 atoms): 647 s on 16 vCPUs (AMD EPYC).", "r²SCAN relaxation in our DFT code (105 atoms): 116 s on 16 vCPUs (AMD EPYC).", "r²SCAN single point in our DFT code (105 atoms): 424 s on 16 vCPUs (AMD EPYC)."]}